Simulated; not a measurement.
{"formula": "Ca2NiRh3Ge4", "space_group": "P-4m2", "property": "orbital make-up of the electronic states", "method": {"name": "r²SCAN, with Löwdin's projections of the states", "program": "our DFT code", "known_error": "In our tests on 61 crystals, our DFT code and VASP agreed within 0.05 eV on a centre and 1 point on a share nine times in ten, but another choice of orbitals often changes a share by 10 to 60% of itself, and typically moves a centre by 0.1 eV, or by 0.3 for an early metal's d and 0.7 for a metal's p."}, "notes": ["Our DFT code projects the states on free atoms' orbitals, made orthogonal by Löwdin's method, and our own script averages over energy, so counts and shares are approximate.", "A shell's centre is the mean energy of the middle 80% of its filled states, over all its element's atoms, and its marks are the means around their 10% and 90% points. Its count includes its share of the bonds, so a formally empty shell has one too.", "Energies are from the Fermi level, and states are counted down to −12 eV, or −17 for Ge 4s and Ge 4p. A shell may have gaps between its marks, so its centre is a mean and needn't be a level. Weight in a distant band can pull a mark far out, and the centre too.", "Densities of states are of both spins, and are converged to about 5%, except beside narrow peaks and in dips. Those at the Fermi level are averaged over about 0.1 eV, so beside a steep edge they take in its tail.", "The rest of the states lies in shells that aren't named, such as most elements' outer s, or in no orbital, as between the atoms. Most metals' empty p shells aren't projected on, so their neighbours' counts and shares take in part of that weight.", "The empty d shell of Ca is projected on for the shares, and not for the counts.", "The d shell of Ca is wide enough to take in part of the neighbours' states, so its weight at the Fermi level can be too high."], "caution": "The crystal's structure or ground state is in some doubt; see the notes after the results.", "structure": {"cell": {"a": 4.162, "c": 10.122}, "sites": [["Ca", "2g", 0, 0.5, 0.2487], ["Ni", "1a", 0, 0, 0], ["Rh", "1b", 0.5, 0.5, 0], ["Rh", "2g", 0, 0.5, 0.6314], ["Ge", "1c", 0.5, 0.5, 0.5], ["Ge", "1d", 0, 0, 0.5], ["Ge", "2g", 0, 0.5, 0.8754]], "relaxed_in": "r²SCAN", "starting_structure": "a calculated one from the Alexandria database"}, "values": {"filled_shells": {"Ni 3d": {"electrons_per_atom": 8.9, "centre_eV": -2.12, "lower_mark_eV": -3.5, "upper_mark_eV": -1.2}, "Rh 4d": {"electrons_per_atom": 8.5, "centre_eV": -2.93, "lower_mark_eV": -4.9, "upper_mark_eV": -1.3}, "Ge 4s": {"electrons_per_atom": 1.5, "centre_eV": -9.24, "lower_mark_eV": -10.8, "upper_mark_eV": -4.4}, "Ge 4p": {"electrons_per_atom": 3.0, "centre_eV": -3.58, "lower_mark_eV": -6.0, "upper_mark_eV": -0.7}}, "states_at_the_fermi_level_per_eV_per_atom": 0.58, "mean_states_per_eV_per_atom_in_ranges_from_the_fermi_level": {"−1.5 to 0 eV": 0.49, "−0.3 to 0 eV": 0.54, "0 to 0.3 eV": 0.59, "0 to 1.5 eV": 0.47}, "shares_at_the_fermi_level_percent": {"Ge 4p": 33, "Rh 4d": 32, "Ca 3d": 14, "Ni 3d": 10, "Ge 4s": 3, "the rest": 7}, "states_at_the_fermi_level_per_eV_per_atom_of_its_element": {"Ca 3d": 0.4, "Ni 3d": 0.58, "Rh 4d": 0.63, "Ge 4s": 0.05, "Ge 4p": 0.48}}, "ground_state": {"method": "r²SCAN", "program": "our DFT code", "energy_above_hull_meV_per_atom": 106, "magnetic_order": "antiferromagnetic", "kind_of_order_is_decided_in_this_method": false}, "notes_on_the_results": {"notes": ["Within 1.5 eV of the Fermi level the density of states, per eV and atom and averaged over about 0.1 eV, is highest (0.76) at the lower end of that range. Within 1.5 eV of the Fermi level it is lowest (0.33) at +1.45 eV.", "The remaining notes are on the crystal's structure and ground state.", "The magnetic order is undecided, since the lowest states are too close to rank with confidence. DFT often gives a metal weak moments that the real one lacks, so this one's may not be real."]}, "run_times": {"this_property": ["Our DFT code, r²SCAN single point with density of states, 2 runs (20 atoms, 243 k-points, 1,024-point k-mesh for the density of states, spin-polarised): 97 s to 3.5 min each on 16 vCPUs.", "Of these, the runs added for the analysis of the shells (methods run: r²SCAN) used 55 vCPU-minutes.", "Of these, the runs added for the analysis of the Fermi level (methods run: r²SCAN) used 26 vCPU-minutes.", "A calculation may also rest on runs that weren't added for it."]}}